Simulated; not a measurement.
{"formula": "Ni3Pt", "space_group": "I4/mmm", "property": "thermal expansion", "method": {"name": "the quasi-harmonic approximation to first order (Grüneisen's relation), by finite displacements in r²SCAN", "program": "The DFT code for the forces and stresses, with our own scripts for the phonons and their sums", "known_error": "In our test of r²SCAN on 24 metals, mostly elements, the mean coefficient near 300 K was typically 10% from the measured one, and nine in ten were within 27%, while along an axis r²SCAN and PBEsol differed by up to 7 × 10⁻⁶/K in seven metals, and by 17 in a layered one."}, "notes": ["The phonons are frozen waves at 2 special wavevectors, in supercells of up to 16 atoms, with the crystal pulled and pushed by up to 0.8%.", "The modes and the stiffness are kept as at 0 K, so above 300 K a real crystal's coefficient usually rises further than these do.", "The full quasi-harmonic approximation, which lets the crystal soften as it swells, is no surer than the first order. Here the full approximation takes each frequency as a straight line in the strain. In our test on seven cubic crystals, a fifth to a third of its rise over the first-order value came from that simplification.", "In our test, a finer set of wavevectors typically moved the Grüneisen parameter of a group of modes by under 0.1, but by up to 0.4, and its mean frequency by up to 6%.", "The listed modes are at the volume of 0 K, and their Grüneisen parameters are for pressure from all sides. A single mode's is less sure than a group's, above all at a low frequency.", "In a metal the axes are much less sure than their mean.", "Left out are defects, melting and other changes of phase, and any anharmonicity beyond the modes' shift with strain.", "The spins are held in their order of 0 K at every temperature, so the change of volume as that order is lost, as in Invar, is left out too, as is their heat capacity.", "In our test the first-order coefficient in plain r²SCAN was 15% too low for Ti, and 11% for Cu.", "Heat's excitation of an ion's low-lying d or f levels isn't calculated, so where such levels are unequally filled the axes can be far off.", "In our test of r²SCAN on magnetic metals, the mean coefficient was 1% too high for Fe, 18% too high for Co, 19% too low for Ni (against values from memory), and 2.4 times the measured one for Cr, which is near its Néel point.", "A mean coefficient is over the directions, and at one temperature unless a range is named. The bulk moduli are Reuss's bound. Those at 0 and 300 K are the static lattice's at those temperatures' volumes, so they have only the softening that comes from swelling. The modes are grouped by frequency, and their Grüneisen parameters are weighted by heat capacity. Those, the thermal pressures and any compliances are at the volume of 0 K with zero-point motion, and the mean coefficient is the thermal pressure over three times the modulus there.", "Wavevectors q are in the reciprocal axes of the conventional cell.", "The values leave out spin–orbit coupling.", "The remaining notes are on the crystal's structure and ground state.", "r²SCAN can give a metal moments that are too large, or that the real one lacks, and can choose the wrong order."], "values": {"mean_linear_expansion_at_300_K_1e-6_per_K": 11.2, "expansion_by_axis_at_300_K_1e-6_per_K": {"a": 10.8, "b": 10.8, "c": 11.9}, "thermal_pressure_by_axis_at_300_K_MPa_per_K": {"a": 7.3, "b": 7.3, "c": 7.5}, "compliances_at_0_K_per_TPa": {"S11 + S12": 3.52, "S13": -1.99, "S33": 5.48}, "mean_linear_expansion_by_temperature_1e-6_per_K": {"100 K": 6.9, "200 K": 10.2, "300 K": 11.2, "400 K": 11.5, "500 K": 11.7, "700 K": 12.0, "1000 K": 12.2, "1300 K": 12.4}, "mean_linear_expansion_from_300_to_1000_K_1e-6_per_K": 11.9, "fully_quasi_harmonic_expansion_at_300_K_1e-6_per_K": 12.0, "electrons_part_of_expansion_1e-6_per_K": 0.1, "mean_gruneisen_parameter_at_300_K": 2.18, "mean_frequency_by_third_of_the_modes_cm-1": {"lowest": 111, "middle": 188, "highest": 237}, "gruneisen_parameter_by_third_of_the_modes": {"lowest": 2.1, "middle": 2.2, "highest": 2.4}, "part_of_mean_expansion_by_third_of_the_modes_1e-6_per_K": {"lowest": 3.6, "middle": 3.6, "highest": 3.8}, "thermal_pressure_at_300_K_MPa_per_K": 7.3, "zero_point_swelling_percent_of_volume": 0.46, "volume_at_300_K_Å3_per_atom": 12.0, "density_at_300_K_g_per_cm3": 12.84, "static_bulk_modulus_GPa": 224, "bulk_modulus_at_0_K_GPa": 219, "bulk_modulus_at_300_K_GPa": 213, "heat_capacity_at_constant_pressure_at_300_K_J_per_K_mol_atoms": 24.7, "specific_heat_at_300_K_J_per_g_K": 0.266, "electrons_part_of_heat_capacity_J_per_K_mol_atoms": 0.8, "calculated_wavevectors": [{"at": "q = (1/4, 1/4, 1/2)", "percent_of_zone": 50.0, "modes_as_cm-1_and_gruneisen_parameter": [[76, 1.8], [80, 1.5], [122, 2.5], [138, 3.1], [162, 2.0], [183, 2.22], [199, 2.51], [206, 2.2], [207, 2.29], [231, 2.59], [250, 2.39], [251, 2.46]]}, {"at": "q = (1/4, 1/4, 1)", "percent_of_zone": 50.0, "modes_as_cm-1_and_gruneisen_parameter": [[101, 1.8], [105, 1.9], [108, 2.1], [155, 2.0], [155, 2.2], [187, 2.03], [202, 1.97], [218, 2.55], [219, 2.23], [232, 2.46], [245, 2.37], [253, 2.32]]}]}, "structure": {"cell": {"a": 3.629, "c": 7.211}, "sites": [["Ni", "2a", 0, 0, 0], ["Ni", "4d", 0, 0.5, 0.25], ["Pt", "2b", 0, 0, 0.5]], "relaxed_in": "r²SCAN", "starting_structure": "a calculated one from the Materials Project"}, "ground_state": {"method": "r²SCAN", "program": "dft", "energy_above_hull_meV_per_atom": 0, "magnetic_order": "ferromagnetic"}, "notes_on_the_results": {"notes": ["The wavevectors were chosen by the learned potential PET-OMat, which gives 9.9 × 10⁻⁶/K for the mean coefficient at 300 K, on a structure that the potential relaxed and DFT didn't. In our tests such a set typically missed a denser one's mean coefficient by 1%, and one time in ten by 4%, and an axis by three times as much.", "No mode at these wavevectors has a negative Grüneisen parameter.", "In DFT the crystal has no imaginary mode at the wavevectors that were calculated for these numbers, near the volume that zero-point motion gives it. The electrons are smeared by 0.25 eV, which can hide an instability that comes from states near the Fermi level. The crystal is stable throughout the zone in the learned potential PET-OMat, on a structure that the potential relaxed and DFT didn't.", "A separate calculation of its harmonic spectrum, by frozen waves, found no imaginary mode at its own wavevectors."]}, "run_times": {"this_property": ["The learned potential PET-OMat, relaxation, and quasi-harmonic phonons in supercells (4-atom unit cell): 63 s on 4 vCPUs (AMD EPYC).", "r²SCAN single point, 10 runs (4 atoms, 3,200 k-points, spin-polarised): 25 to 33 s each on 4 vCPUs (AMD EPYC), summing to 4.7 min.", "r²SCAN single point, 24 runs (16 atoms, spin-polarised): from 55 s (175 k-points) to 98 s (144 k-points) on 16 vCPUs (AMD EPYC), summing to 30 min.", "Together these used 8.4 vCPU-hours."]}}